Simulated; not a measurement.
{"formula": "Y2MnIr4Ge3", "space_group": "P-4m2", "property": "magnetic ground state among collinear orders", "method": {"name": "r²SCAN", "program": "dft", "known_error": "On metals of V to Ni other than oxides and halides in our tests, it told rightly whether a magnet has a net moment or is an antiferromagnet in 82 of 96, made strong magnets' net moments 14% too large on average, and gave moments to 13 of 22 that have no magnetic order. Its competing phases and elements may have used any of our builds. Put on one zero, their energies agreed within 0.13 meV per atom in nine of ten, but about one magnetic run in fifty ended in another state."}, "notes": ["The moments are spins alone, and a site's is that within a sphere whose radius is about 0.4 of its atom's shortest bond.", "The values with spin–orbit coupling rest on a further run, with no atom moved and the spins started along c. All the others leave it out.", "Plain r²SCAN's moments in the antiferromagnetic metals that we tested were about right where the measured ones are large, but 1 to 2 μB too high where those are about 2 μB or less. Plain r²SCAN also gives moments, small or large, to many metals that have no magnetic order."], "caution": "Some of these results are doubtful; see the notes after them.", "structure": {"cell": {"a": 4.133, "c": 10.348}, "sites": [["Y", "2g", 0, 0.5, 0.2557], ["Mn", "1a", 0, 0, 0], ["Ir", "1c", 0.5, 0.5, 0.5], ["Ir", "1d", 0, 0, 0.5], ["Ir", "2g", 0, 0.5, 0.865], ["Ge", "1b", 0.5, 0.5, 0], ["Ge", "2g", 0, 0.5, 0.6316]], "relaxed_in": "r²SCAN", "starting_structure": "a calculated one from the Alexandria database"}, "values": {"magnetic_order": "antiferromagnetic", "kind_of_order_is_decided_in_this_method": true, "net_moment_μB_per_formula_unit": 0.0, "site_moments_μB": {"Mn": [3.53, -3.53]}, "with_spin_orbit": {"sizes_of_spin_moments_μB": {"Mn": 3.5}}, "without_it_on_the_same_k_points": {"sizes_of_spin_moments_μB": {"Mn": 3.53}}, "list_of_orders": [{"order": "the ground state's order (spins opposed in all of the Mn–Mn pairs at 4.10 Å and all at 10.55 Å)", "energy_meV_per_magnetic_atom": -126}, {"order": "spins opposed in all of the Mn–Mn pairs at 4.10 Å and half at 10.55 Å", "energy_meV_per_magnetic_atom": -101}, {"order": "spins opposed in all of the Mn–Mn pairs at 4.10 Å and none at 10.55 Å", "energy_meV_per_magnetic_atom": -97}, {"order": "spins opposed in half of the Mn–Mn pairs at 4.10 Å and all at 10.55 Å", "energy_meV_per_magnetic_atom": -45}, {"order": "parallel spins", "energy_meV_per_magnetic_atom": 0}]}, "ground_state": {"method": "r²SCAN", "program": "dft", "energy_above_hull_meV_per_atom": 39}, "notes_on_the_results": {"notes": ["By their coarse meshes of k-points, the list's energies can be several meV off.", "Spins are opposed in all of the Mn–Mn pairs at 4.13 Å and in none at 5.85 Å. The spins form alternating (111) layers, 2.8 Å apart.", "This is the lowest state found from seven collinear starts. The list's distances and energies, per Mn, are from rougher runs with fewer k-points, on the structure relaxed from parallel spins. With the two compared states relaxed and with the full k-points, this state lies 165 meV per Mn below parallel spins. The list leaves out further states, from −45 up."]}}